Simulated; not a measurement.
{"material": "Sn(100) on BN(0001) (layered boron nitride structure)", "family": "metal films on covalent crystals", "design": {"metal": "Sn(100)", "substrate": "hBN(0001)"}, "interface": "Sn(100) on BN(0001) (layered boron nitride structure)", "metal_structure": "β-tin", "model": "A clean film on a clean face, at 0 K. It is strained to a common cell with at least six of its atoms to a layer, and never to a smaller one or a multiple of that, even where the two lattices match, so it usually meets the face at many different sites. The work of adhesion is the work to part them, or twice the metal's surface energy if that is less. The contact angle follows from it by the Young–Dupré equation.", "method": "r²SCAN+rVV10 with PAW at 450 eV, in the DFT code. The learned potential PET-MAD searched for the face's reconstruction and the film's placing, and DFT relaxed the lowest that it found, with the ceramic's lower half held and the film's outer layers rigid. There is no dipole correction. Each material's crystal and surface energy, and an insulator's band edges, were calculated once beforehand, and aren't among this design's timed runs.", "check_against_measurements": {"summary": "This method failed its check. The work of adhesion was compared with published wetting, mostly read at second hand. Nearly all is of liquid drops, whose works were divided by 0.78, the median ratio of the liquids' measured tensions to the calculated surface energies. On 27 pairs, changes were 0.65 J/m² off, where 0.45 was allowed and predicting none gives 0.61, and the values were 0.7 J/m² too high on average, perhaps because the measured faces were oxidised. Changes of metal on one crystal were 0.44 off, against 0.70, and changes of crystal 0.92, against 0.36. The angle was not scored, and the height and the barrier are unchecked. Only six of the listed crystals were compared, and no film of Sb, Bi or a compound.", "properties": {}}, "work_of_adhesion_J_per_m2": 0.34, "work_to_part_J_per_m2": 0.34, "work_to_part_before_sides_relax_J_per_m2": 0.35, "work_to_part_by_PET_MAD_J_per_m2": 0.03, "given_back_as_sides_relax_J_per_m2": {"film": 0.0, "ceramic": 0.01}, "contact_angle_degrees": 115, "metal_surface_energy_J_per_m2": 0.59, "ceramic_surface_energy_mean_of_both_faces_J_per_m2": 0.2, "first_layer_above_highest_ceramic_atom_angstrom": 3.73, "first_layer_to_nearest_ceramic_atom": {"Sn–B": {"least_angstrom": 3.8, "mean_angstrom": 3.87, "film_atoms": 6, "film_atoms_near_the_least": 6, "near_means_within_angstrom": 0.35}, "Sn–N": {"least_angstrom": 3.84, "mean_angstrom": 3.89, "film_atoms": 6, "film_atoms_near_the_least": 6, "near_means_within_angstrom": 0.35}}, "in_the_top_angstrom_of_a_cell_of_the_bare_face": "1 N and 1 B", "area_angstrom2": 54.1, "film_principal_strains": [0.029, -0.0524], "angle_as_laid_between_film_shortest_in_plane_bond_and_face_shortest_repeat_degrees": 0.0, "k_mesh": [4, 3, 1], "electron_barrier_with_HSE06_edges_eV": 2.84, "ceramic_HSE06_gap_on_its_mesh_eV": 5.73, "barrier_range_over_the_middle_atoms_eV": 0.04, "barrier_definition": "The bulk's HSE06 conduction edge, lined up on the electrostatic potential at the slab's middle atoms, less the slab's r²SCAN+rVV10 Fermi level. The range is the span of those atoms' line-ups. That span is between single sites of a thin, relaxed slab, and isn't the mean's error. In 173 test designs the innermost atoms alone moved the mean by at most about 0.25 eV.", "bulk_HSE06_and_r2SCAN_edges_seconds_on_16_CPUs": 17, "structure_relaxed_by_PET_MAD": {"cell_angstrom": [[-1.25, 6.497, 0.0], [-7.502, -4.331, 0.0], [0.0, 0.0, 34.028]], "elements": ["B", "B", "B", "B", "B", "B", "B", "B", "B", "B", "N", "N", "N", "N", "N", "N", "N", "N", "N", "N", "B", "B", "B", "B", "B", "B", "B", "B", "B", "B", "N", "N", "N", "N", "N", "N", "N", "N", "N", "N", "B", "B", "B", "B", "B", "B", "B", "B", "B", "B", "N", "N", "N", "N", "N", "N", "N", "N", "N", "N", "B", "B", "B", "B", "B", "B", "B", "B", "B", "B", "N", "N", "N", "N", "N", "N", "N", "N", "N", "N", "Sn", "Sn", "Sn", "Sn", "Sn", "Sn", "Sn", "Sn", "Sn", "Sn", "Sn", "Sn", "Sn", "Sn", "Sn", "Sn", "Sn", "Sn", "Sn", "Sn", "Sn", "Sn", "Sn", "Sn"], "positions_angstrom": [[-4.991, -1.439, 5.502], [-6.241, 0.726, 5.502], [-3.741, 5.057, 5.502], [-3.741, 0.726, 5.502], [-4.991, 2.892, 5.502], [-1.24, 0.726, 5.502], [-2.49, 2.892, 5.502], [-7.491, 2.892, 5.502], [-7.491, -1.439, 5.502], [-1.24, 5.057, 5.502], [-6.241, -0.718, 5.5], [-7.491, 1.448, 5.5], [-3.741, -0.718, 5.5], [-4.991, 1.448, 5.5], [-6.241, 3.614, 5.5], [-2.49, 1.448, 5.5], [-3.741, 3.614, 5.5], [-7.491, -2.883, 5.5], [-1.24, 3.614, 5.5], [-2.49, 5.779, 5.5], [-6.251, -0.722, 8.813], [-7.502, 1.444, 8.813], [-3.751, -0.722, 8.813], [-5.001, 1.444, 8.813], [-5.001, -2.887, 8.813], [-2.5, 1.444, 8.813], [-3.751, 3.609, 8.813], [-7.502, -2.887, 8.813], [-1.25, 3.609, 8.813], [-1.25, -0.722, 8.813], [-5.001, -1.444, 8.813], [-6.251, 0.722, 8.813], [-2.5, -1.444, 8.813], [-3.751, 0.722, 8.813], [-5.001, 2.887, 8.813], [-1.25, 0.722, 8.813], [-2.5, 2.887, 8.813], [-6.251, -3.609, 8.813], [-7.502, -1.444, 8.813], [-1.25, 5.053, 8.813], [-5.008, -1.436, 12.364], [-6.259, 0.73, 12.36], [-2.508, -1.436, 12.365], [-3.758, 0.73, 12.362], [-5.008, 2.895, 12.363], [-1.258, 0.73, 12.361], [-2.508, 2.895, 12.363], [-6.259, -3.602, 12.361], [-7.509, -1.436, 12.362], [-1.258, 5.061, 12.362], [-6.259, -0.714, 12.361], [-7.509, 1.452, 12.359], [-3.758, -0.714, 12.366], [-5.009, 1.452, 12.359], [-5.009, -2.88, 12.364], [-2.508, 1.452, 12.361], [-3.759, 3.617, 12.365], [-7.509, -2.88, 12.362], [-1.258, 3.617, 12.362], [-1.258, -0.714, 12.362], [-6.241, -0.695, 15.959], [-7.491, 1.47, 15.946], [-3.741, -0.695, 15.96], [-4.991, 1.47, 15.957], [-6.241, 3.636, 15.953], [-2.49, 1.47, 15.962], [-3.74, 3.635, 15.952], [-7.491, -2.861, 15.958], [-1.24, 3.636, 15.954], [-2.491, 5.801, 15.954], [-4.991, -1.417, 15.959], [-6.241, 0.748, 15.951], [-3.741, 5.079, 15.948], [-3.74, 0.749, 15.959], [-4.991, 2.914, 15.948], [-1.24, 0.749, 15.963], [-2.49, 2.914, 15.954], [-7.492, 2.914, 15.942], [-7.491, -1.417, 15.956], [-1.24, 5.079, 15.942], [-5.246, 9.452, 19.75], [-6.914, 3.677, 19.773], [-2.329, 8.728, 19.728], [-3.241, 5.859, 19.742], [-6.154, 6.584, 19.716], [-9.073, 7.304, 19.759], [-1.537, 5.435, 22.58], [-4.456, 6.156, 22.558], [-7.367, 6.876, 22.551], [-3.967, 9.135, 22.554], [-5.633, 3.359, 22.582], [-8.557, 4.083, 22.556], [-4.9, 9.363, 25.594], [-6.567, 3.588, 25.594], [-1.983, 8.641, 25.594], [-3.546, 5.934, 25.594], [-6.463, 6.656, 25.594], [-9.38, 7.378, 25.594], [-1.358, 5.392, 28.528], [-4.275, 6.114, 28.528], [-7.192, 6.836, 28.528], [-4.171, 9.182, 28.528], [-5.838, 3.408, 28.528], [-8.755, 4.129, 28.528]]}, "structure_relaxed_by_DFT": {"cell_angstrom": [[-1.25, 6.497, 0.0], [-7.502, -4.331, 0.0], [0.0, 0.0, 34.028]], "elements": ["B", "B", "B", "B", "B", "B", "B", "B", "B", "B", "N", "N", "N", "N", "N", "N", "N", "N", "N", "N", "B", "B", "B", "B", "B", "B", "B", "B", "B", "B", "N", "N", "N", "N", "N", "N", "N", "N", "N", "N", "B", "B", "B", "B", "B", "B", "B", "B", "B", "B", "N", "N", "N", "N", "N", "N", "N", "N", "N", "N", "B", "B", "B", "B", "B", "B", "B", "B", "B", "B", "N", "N", "N", "N", "N", "N", "N", "N", "N", "N", "Sn", "Sn", "Sn", "Sn", "Sn", "Sn", "Sn", "Sn", "Sn", "Sn", "Sn", "Sn", "Sn", "Sn", "Sn", "Sn", "Sn", "Sn", "Sn", "Sn", "Sn", "Sn", "Sn", "Sn"], "positions_angstrom": [[-4.991, -1.439, 5.502], [-6.241, 0.726, 5.502], [-3.741, 5.057, 5.502], [-3.741, 0.726, 5.502], [-4.991, 2.892, 5.502], [-1.24, 0.726, 5.502], [-2.49, 2.892, 5.502], [-7.491, 2.892, 5.502], [-7.491, -1.439, 5.502], [-1.24, 5.057, 5.502], [-6.241, -0.718, 5.5], [-7.491, 1.448, 5.5], [-3.741, -0.718, 5.5], [-4.991, 1.448, 5.5], [-6.241, 3.614, 5.5], [-2.49, 1.448, 5.5], [-3.741, 3.614, 5.5], [-7.491, -2.883, 5.5], [-1.24, 3.614, 5.5], [-2.49, 5.779, 5.5], [-6.251, -0.722, 8.813], [-7.502, 1.444, 8.813], [-3.751, -0.722, 8.813], [-5.001, 1.444, 8.813], [-5.001, -2.887, 8.813], [-2.5, 1.444, 8.813], [-3.751, 3.609, 8.813], [-7.502, -2.887, 8.813], [-1.25, 3.609, 8.813], [-1.25, -0.722, 8.813], [-5.001, -1.444, 8.813], [-6.251, 0.722, 8.813], [-2.5, -1.444, 8.813], [-3.751, 0.722, 8.813], [-5.001, 2.887, 8.813], [-1.25, 0.722, 8.813], [-2.5, 2.887, 8.813], [-6.251, -3.609, 8.813], [-7.502, -1.444, 8.813], [-1.25, 5.053, 8.813], [-4.995, -1.43, 12.199], [-6.246, 0.735, 12.199], [-2.495, -1.43, 12.199], [-3.745, 0.735, 12.199], [-4.995, 2.901, 12.199], [-1.245, 0.735, 12.199], [-2.495, 2.901, 12.199], [-6.246, -3.596, 12.199], [-7.496, -1.43, 12.199], [-1.245, 5.066, 12.199], [-6.246, -0.708, 12.199], [-7.496, 1.457, 12.199], [-3.745, -0.708, 12.2], [-4.995, 1.457, 12.199], [-4.995, -2.874, 12.2], [-2.495, 1.457, 12.199], [-3.745, 3.622, 12.2], [-7.496, -2.874, 12.199], [-1.245, 3.622, 12.199], [-1.245, -0.708, 12.2], [-6.227, -0.692, 15.581], [-7.477, 1.474, 15.576], [-3.727, -0.692, 15.58], [-4.977, 1.474, 15.578], [-6.227, 3.639, 15.575], [-2.477, 1.474, 15.583], [-3.727, 3.639, 15.576], [-7.477, -2.858, 15.581], [-1.226, 3.639, 15.58], [-2.476, 5.805, 15.579], [-4.977, -1.414, 15.579], [-6.227, 0.752, 15.577], [-3.727, 5.083, 15.575], [-3.727, 0.752, 15.581], [-4.977, 2.917, 15.572], [-1.226, 0.752, 15.583], [-2.476, 2.917, 15.58], [-7.477, 2.917, 15.573], [-7.478, -1.414, 15.582], [-1.226, 5.083, 15.575], [-5.306, 9.442, 19.325], [-6.974, 3.667, 19.307], [-2.386, 8.725, 19.306], [-3.21, 5.828, 19.306], [-6.12, 6.555, 19.321], [-9.044, 7.271, 19.335], [-1.589, 5.431, 22.084], [-4.503, 6.151, 22.062], [-7.419, 6.873, 22.084], [-3.986, 9.126, 22.076], [-5.656, 3.352, 22.07], [-8.572, 4.072, 22.059], [-4.917, 9.352, 25.037], [-6.584, 3.577, 25.037], [-2.0, 8.63, 25.037], [-3.563, 5.923, 25.037], [-6.48, 6.645, 25.037], [-9.397, 7.367, 25.037], [-1.375, 5.382, 27.971], [-4.292, 6.104, 27.971], [-7.209, 6.826, 27.971], [-4.188, 9.172, 27.971], [-5.855, 3.397, 27.971], [-8.772, 4.119, 27.971]]}, "run_times": ["search of a film's placings with PET-MAD (104 atoms): 76 s on 16 vCPUs (AMD EPYC).", "r²SCAN+rVV10 relaxation of a slab, 5 runs (24 to 104 atoms): 42 to 278 s each on 16 vCPUs (AMD EPYC, Intel Xeon).", "r²SCAN+rVV10 levels of a slab (104 atoms): 44 s on 16 vCPUs (AMD EPYC)."]}